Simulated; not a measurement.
{"formula": "LaBiCu2O2Te2", "space_group": "P4mm", "property": "refractive index and optical absorption", "method": {"name": "r²SCAN by independent particles, moved to HSE06's gap, without excitons, local fields, phonons or spin–orbit coupling", "program": "dft", "known_error": "In our test on PbTe, whose gap spin–orbit coupling nearly closes, this method falsely made it a solar cell of 28% efficiency."}, "notes": ["The onsets share the error of HSE06's gap. In our tests on 56 compounds of Tl, Pb or Bi, HSE06 without spin–orbit coupling missed the measured gap by 0.5 eV on average, and was usually too wide.", "The remaining notes are on the crystal's structure and ground state.", "r²SCAN puts Cu's and Ag's filled d levels too high, so such a compound's gap is typically 0.6 to 1.1 eV too narrow, and can close.", "With spin–orbit coupling a gap in r²SCAN is usually too narrow, so it needn't be nearer the real one than the gap without."], "caution": "Some of these results are doubtful; see the notes after them.", "structure": {"cell": {"a": 4.113, "c": 9.483}, "sites": [["La", "1a", 0, 0, 0], ["Bi", "1b", 0.5, 0.5, 0.2513], ["Cu", "2c", 0.5, 0, 0.6305], ["O", "2c", 0.5, 0, 0.1307], ["Te", "1a", 0, 0, 0.4556], ["Te", "1b", 0.5, 0.5, 0.8058]], "relaxed_in": "r²SCAN", "starting_structure": "a calculated one from the Open Quantum Materials Database"}, "values": {"refractive_index_at_long_wavelengths": 3.45, "electronic_permittivity": 11.9, "refractive_index_at_589_nm": 3.74, "refractive_index_at_589_nm_by_polarisation": {"across c": 3.78, "along c": 3.66}, "birefringence_at_long_wavelengths": 0.294, "birefringence_at_589_nm": 0.127, "abbe_number": null, "onset_of_direct_absorption_at_1_per_μm_eV": 0.73, "onset_above_band_gap_eV": 0.08, "onset_of_direct_absorption_at_10_per_μm_eV": 1.9, "direct_absorption_at_589_nm_per_μm": 14, "efficiency_of_an_ideal_solar_cell_0.5_μm_thick_by_direct_absorption_percent": 20.4}, "ground_state": {"method": "r²SCAN", "program": "dft", "energy_above_hull_meV_per_atom": 60, "magnetic_order": "none"}, "notes_on_the_results": {"notes": ["Spin–orbit coupling takes much of HSE06's gap, so this spectrum, which lacks it, may be far from the real one.", "Every transition is moved up by 0.42 eV, which makes the least direct gap 0.72 eV, as in HSE06. The band gap in HSE06 is 0.66 eV, and without phonons nothing is absorbed between the two.", "The transition across r²SCAN's least direct gap, at Z, is allowed: its Kane energy 2|p|²/m is 2.51 eV, as a mean over polarisations (3.8 across c and 0.00 along c). That is summed over the 2 transitions within about 0.03 eV of the lowest.", "Some polarisation reaches 1 per μm at 0.73 eV, and at 1.25 eV all of them do, a spread of 0.52 eV. By axis, it is first reached at 0.73 eV across c and 1.25 eV along c.", "Up to 8 eV, the mean ε₂, smoothed, has peaks of 9.4 at 2.5 eV, 13 at 3.8 eV, 12 at 5.7 eV and 12 at 6.2 eV.", "Light of 589 nm lies above the direct gap, so the index there is the real part of a complex one, which we haven't tested and which can change fast with the wavelength. The mean index doesn't rise from 656 nm to 486, where it is 3.76 and 3.28, so it has no Abbe number.", "Sunlight (AM1.5G) offers 61.1 mA/cm² above the band gap of 0.66 eV, of which a film 500 nm thick on a mirror, with no reflection at its front, absorbs 58.2 by direct transitions. With only the radiative loss of a perfect absorber with that gap, a film's efficiency would be 20.4%. That is as uncertain as the absorption near the edge.", "The shift exceeds the gap that it corrects, so the strength of the absorption near the edge is uncertain. If p, d or f levels of Bi and Te form a band edge, spin–orbit coupling mixes them, which can shrink the spread between polarisations. r²SCAN misplaces the f levels of La, so the transitions from or to them are unreliable.", "Spin–orbit coupling, which is left out, narrows the least direct gap by 0.44 eV, and may move the onsets by as much. A solar cell's efficiency could be far from this one.", "Spin–orbit coupling may invert these bands, which would make this spectrum's edge false."]}, "run_times": {"this_property": ["HSE06 single point with band energies, 4 runs (8 atoms, 147 k-points): from 42 s (bands at 4 k-points) to 60 s (bands at 6 k-points) on 16 vCPUs (AMD EPYC), summing to 3.4 min.", "HSE06 single point (8 atoms, 147 k-points): 45 s on 16 vCPUs (AMD EPYC).", "r²SCAN single point with independent-particle optics, 2 runs (8 atoms, 196 k-points): 28 s (1 k-point for the optics, 23 empty bands) and 12 min (44 empty bands) on 4 vCPUs (AMD EPYC).", "Together these used 2.0 vCPU-hours."]}}